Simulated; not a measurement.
{"formula": "Cs2MgCdP2", "space_group": "P-4m2", "property": "band gap", "method": {"name": "HSE06, without phonons or spin–orbit coupling, but for the values that name the coupling", "program": "dft", "known_error": "In our tests on 150 semiconductors to which it gave 1 to 4 eV, HSE06 missed the measured gap by 0.3 eV on average, and was up to about 1 eV too narrow in ionic ones."}, "caution": "The crystal's structure or ground state is in some doubt; see the notes after the results.", "structure": {"cell": {"a": 4.501, "c": 8.488}, "sites": [["Cs", "2g", 0, 0.5, 0.3577], ["Mg", "1a", 0, 0, 0], ["Cd", "1b", 0.5, 0.5, 0], ["P", "2g", 0, 0.5, 0.8286]], "relaxed_in": "r²SCAN+rVV10", "starting_structure": "a calculated one from the Open Quantum Materials Database"}, "values": {"band_gap_eV": 1.52, "gap_type": "indirect", "valence_top_at": "Z", "conduction_bottom_at": "Γ", "least_direct_gap_eV": 1.58, "least_direct_gap_at": "Γ", "band_gap_with_spin_orbit_eV": 1.5}, "ground_state": {"method": "r²SCAN+rVV10", "program": "dft", "energy_above_hull_meV_per_atom": 0, "band_gap_eV": 1.12, "magnetic_order": "none"}, "notes_on_the_results": {"notes": ["The gap with spin–orbit coupling is HSE06's, less the 0.02 eV that the coupling takes from the gap in r²SCAN on this structure.", "The remaining notes are on the crystal's structure and ground state.", "The crystal's strongest bonds, judged by their lengths, formed layers before its relaxation, and now form a three-dimensional network."]}, "run_times": {"this_property": ["HSE06 single point with band energies (6 atoms, 108 k-points, bands at 1 k-point): 10 s on 16 vCPUs (AMD EPYC).", "r²SCAN single point, 2 runs (6 atoms): 10 s (75 k-points) and 10 s (192 k-points) on 4 vCPUs (Intel Xeon).", "r²SCAN single point with band energies, 2 runs (6 atoms, 75 k-points): 9 s (bands at 12 k-points) and 16 s (bands at 59 k-points) on 4 vCPUs (Intel Xeon).", "r²SCAN+SOC single point with band energies (6 atoms, 75 k-points, with a search for the band edges over many further k-points): 8 s on 16 vCPUs (AMD EPYC).", "Together these used 7.8 vCPU-minutes.", "Of these, the runs added for a study of the band edges with spin–orbit coupling (methods run: r²SCAN, r²SCAN+SOC) used 5.1 vCPU-minutes.", "A calculation may also rest on runs that weren't added for it."]}}